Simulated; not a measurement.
{"material": "amorphous Hf₂Pr₂O₇ on GaN", "family": "amorphous insulators on GaN and silicon carbide", "design": {"channel": "GaN", "host": "Pr", "guest": "Hf", "share": 0.5, "nitrogen": 0}, "what": "band alignment of amorphous Hf₂Pr₂O₇ on GaN(0001)", "method": "The line-up is the mean of 10 stacks in r²SCAN, and the insulator's edges are the median of 6 vibrating cells in dielectric-dependent PBE0. All were quenched with the learned potential PET-MAD. The channel's edges are HSE06's, with spin–orbit coupling. The code is our DFT code, but for the channel's lattice and spin–orbit shift and the permittivity, which are VASP's. The interfaces are abrupt, with no interlayer. A stack has a gap if r²SCAN gives it over 0.3 eV at its one k-point. The others are averaged in, and the barriers are unsound if they are the majority. The optical permittivity is from r²SCAN in VASP.", "check_against_measurements": {"summary": "Barriers for holes were compared with 18 photoemission values from three groups, mostly of simple oxides on GaN. A change of insulator within one group's values was 0.63 eV off, against 1.03 eV for predicting no change, but among the metal oxides alone it was hardly better than predicting no change. Barriers for electrons failed the same check (1.6 eV off, no better than no change), and oxynitrides, the interface's own dipole and the other properties are unchecked.", "properties": {"barrier for holes": {"bar": "missed, with an error in a change of 0.63 eV, where 0.5 was allowed and predicting no change gives 1.03", "least_change_taken_as_resolved": "0.65 eV"}}, "failed": {"barrier for electrons": "an error in a change of 1.63 eV, against a bar of 0.50 and 1.60 for predicting no change"}}, "known_limit": "Against 12 measured cases on GaN and SiC, ten of this method's conduction edges were within about 0.8 eV, as often high as low. MgO's was about 3 eV too low, and that of an oxide of Al and Ti 1.5 eV too high. So a change in the barrier for electrons between insulators was no better than predicting none. Where our DFT code holds a lanthanide's 4f shell in the core, it uses pslibrary's PAW files with an added f projector. That projector was set by agreement with VASP, so a repeat in VASP isn't wholly independent.", "caveats": ["The learned potential treated Pr as La. DFT has Pr with its 4f shell in the core, so the edges leave out any 4f levels.", "By our own rule, a cell is partly crystallised if its cations' strongest Bragg peak is over half a perfect crystal's. Glassy ones have 0.15 to 0.4 of it, and some lie between.", "The hybrid's gaps of these glasses can miss those of real films by about 2 eV either way. Silica's is 9.9 eV against a measured 8.9 (Afanas'ev and Stesmans, 2000), and MgO's barriers on GaN are 2.3 eV for holes and 0.1 for electrons, against a measured 1.2 and 2.8 (Supardan and colleagues, 2019)."], "against_photoemission": "This very pair wasn't compared. In the check's HfO₂ on GaN, the barrier for holes is 0.31 eV above the median of 2 series of measurements (whose values span 1.3 eV). This design may miss by another amount.", "percent_of_stacks_with_a_gap": 100.0, "channel_gap_ev": 3.154, "values": {"electron_barrier_ev": 1.602, "hole_barrier_ev": 0.715, "insulator_gap_ev": 5.471, "density_g_cm3": 7.497, "optical_permittivity": 4.016}, "standard_errors_of_sampling": {"electron_barrier_ev": 0.145, "hole_barrier_ev": 0.151, "insulator_gap_ev": 0.116, "density_g_cm3": 0.084, "optical_permittivity": 0.049}, "partly_crystallised_but_counted_with_the_rest": {"stacks": "0 of 10", "cells_of_the_glass": "0 of 6"}, "definitions": "The barrier for holes is the channel's valence edge less the insulator's, and that for electrons is the insulator's conduction edge less the channel's. By our own rule, the glass's valence edge passes over one filled level for every 20 anions, which in oxides usually puts it 0.2 to 0.7 eV under the highest, and with nitrogen can put it further. Its conduction edge passes over up to as many empty levels that are spread over fewer than ten atoms.", "run_times": ["r²SCAN and HSE06 on the channel's crystal in our DFT code (4 atoms): 11 s on 16 vCPUs (Intel Xeon).", "melt, quench and vibrations of the glass with PET-MAD, 6 runs (99 atoms): 1,685 to 2,152 s each on 4 vCPUs (AMD EPYC).", "r²SCAN relaxation of the glass in our DFT code, 6 runs (99 atoms): 180 to 931 s each on 16 vCPUs (AMD EPYC, Intel Xeon).", "levels of the glass in our DFT code, once with HSE06 and twice with dielectric-dependent PBE0, 6 runs (99 atoms): 366 to 1,686 s each on 16 vCPUs (AMD EPYC, Intel Xeon).", "melt and quench of the insulator on the channel with PET-MAD, 10 runs (276 atoms): 1,252 to 3,711 s each on 16 vCPUs (AMD EPYC).", "r²SCAN relaxation of the stack in our DFT code, 10 runs (366 atoms): 561 to 1,647 s each on 16 vCPUs (AMD EPYC, Intel Xeon)."]}